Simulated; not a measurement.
{"formula": "La3Pd8Cu", "space_group": "R3m", "property": "electric field gradients and quadrupole couplings", "method": {"name": "r²SCAN", "program": "our DFT code", "known_error": "In our tests on 74 crystals, 83 quadrupole couplings of various elements lay typically 10% from the measured ones, and within 25% four times in five, though small ones can be far off."}, "notes": ["The gradients are for atoms at rest. Vzz is the tensor's principal value of largest size. A coupling is the size of eQVzz/h, for the isotope's tabulated quadrupole moment Q (Stone, IAEA, INDC(NDS)-0833, 2021). A site's number counts its element's sites in the structure's order."], "caution": "Some of these results are doubtful; see the notes after them.", "structure": {"cell": {"a": 5.447, "c": 26.866}, "sites": [["La", "3a", 0, 0, 0], ["La", "3a", 0, 0, 0.1317], ["La", "3a", 0, 0, 0.5271], ["Pd", "3a", 0, 0, 0.3216], ["Pd", "3a", 0, 0, 0.8222], ["Pd", "9b", 0.167, 0.833, 0.405], ["Pd", "9b", 0.1682, 0.8318, 0.9055], ["Cu", "3a", 0, 0, 0.6545]], "relaxed_in": "r²SCAN", "starting_structure": "a calculated one from the Alexandria database"}, "values": {"sites": {"La1": {"Vzz_1e21_V_per_m2": 10.1, "asymmetry": 0.0, "isotope": "139La", "quadrupole_coupling_size_MHz": 50.1, "highest_NQR_line_MHz": 10.7}, "La2": {"Vzz_1e21_V_per_m2": 3.39, "asymmetry": 0.0, "isotope": "139La", "quadrupole_coupling_size_MHz": 16.9, "highest_NQR_line_MHz": 3.62}, "La3": {"Vzz_1e21_V_per_m2": 1.45, "asymmetry": 0.0, "isotope": "139La", "quadrupole_coupling_size_MHz": 7.24, "highest_NQR_line_MHz": 1.55}, "Pd1": {"Vzz_1e21_V_per_m2": -8.47, "asymmetry": 0.0, "isotope": "105Pd", "quadrupole_coupling_size_MHz": 135, "highest_NQR_line_MHz": 40.6}, "Pd2": {"Vzz_1e21_V_per_m2": -15.5, "asymmetry": 0.0, "isotope": "105Pd", "quadrupole_coupling_size_MHz": 247, "highest_NQR_line_MHz": 74.0}, "Pd3": {"Vzz_1e21_V_per_m2": -12.4, "asymmetry": 0.98, "isotope": "105Pd", "quadrupole_coupling_size_MHz": 197, "highest_NQR_line_MHz": 52.3}, "Pd4": {"Vzz_1e21_V_per_m2": -15.8, "asymmetry": 0.16, "isotope": "105Pd", "quadrupole_coupling_size_MHz": 252, "highest_NQR_line_MHz": 75.3}, "Cu": {"Vzz_1e21_V_per_m2": -2.63, "asymmetry": 0.0, "Vzz_axis": "along c", "isotope": "63Cu", "quadrupole_coupling_size_MHz": 14.0, "highest_NQR_line_MHz": 7.01}}}, "ground_state": {"method": "r²SCAN", "program": "our DFT code", "energy_above_hull_meV_per_atom": 81, "magnetic_order": "none"}, "notes_on_the_results": {"notes": ["By Löwdin's projections, Cu's d orbitals hold 9.79 electrons, and dxy + dx²−y² − (dxz + dyz)/2 − dz² is 0.00, with z along the axis of Vzz. These counts move charge from anions to cations, so they compare only between sites with like neighbours, and to about 0.03 electron. A positive imbalance makes Vzz more positive, but uneven p orbitals, which aren't counted, often outweigh it.", "The gradient at Pd1, Pd2, Pd3 and Pd4 is what is left of large parts that cancel. In our repeats of gradients over 0.3 × 10²¹ V/m² that passed our other checks, our DFT code's and VASP's sizes differed by over a quarter at 3 of 36 sites of Pd and 12 of 55 of Pt.", "At La1, La2, La3, Pd1, Pd2, Pd3 and Pd4, a coarser mesh of k-points may change the gradient by up to a quarter, or by 0.04 × 10²¹ V/m² where it is small.", "Where the asymmetry is near 1, Vzz's sign and axis say little."]}, "run_times": {"this_property": ["Our DFT code, r²SCAN single point with electric field gradients (12 atoms, 864 k-points): 40 s on 16 vCPUs (Intel Xeon).", "Our DFT code, r²SCAN single point with electric field gradients (12 atoms, 500 k-points): 99 s on 4 vCPUs (Intel Xeon).", "Our DFT code, r²SCAN single point (12 atoms, 500 k-points): 89 s on 4 vCPUs (Intel Xeon).", "Together these used 23 vCPU-minutes."]}}